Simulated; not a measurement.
{"formula": "La8Co3Zn2", "space_group": "P2/m", "property": "electric field gradients and quadrupole couplings", "method": {"name": "r²SCAN", "program": "dft", "known_error": "In our tests on 74 crystals, 83 quadrupole couplings of various elements lay typically 10% from the measured ones, and within 25% four times in five, though small ones can be far off."}, "notes": ["The gradients are for atoms at rest. Vzz is the tensor's principal value of largest size. A coupling is the size of eQVzz/h, for the isotope's tabulated quadrupole moment Q (Stone, IAEA, INDC(NDS)-0833, 2021). A site's number counts its element's sites in the structure's order.", "The remaining notes are on the crystal's structure and ground state.", "r²SCAN puts the magnetic metals Cr, Fe and Co too low in energy beside many of their compounds, so one that has been made can seem unstable, most of all where that element is among its competing phases."], "caution": "Some of these results are doubtful; see the notes after them.", "values": {"sites": {"La1": {"Vzz_1e21_V_per_m2": -4.42, "asymmetry": 0.79, "isotope": "139La", "quadrupole_coupling_size_MHz": 22.0, "highest_NQR_line_MHz": 4.4}, "La2": {"Vzz_1e21_V_per_m2": 8.03, "asymmetry": 0.18, "isotope": "139La", "quadrupole_coupling_size_MHz": 40.0, "highest_NQR_line_MHz": 8.54}, "La3": {"Vzz_1e21_V_per_m2": -15.4, "asymmetry": 0.56, "isotope": "139La", "quadrupole_coupling_size_MHz": 76.5, "highest_NQR_line_MHz": 15.9}, "La4": {"Vzz_1e21_V_per_m2": 11.5, "asymmetry": 0.13, "isotope": "139La", "quadrupole_coupling_size_MHz": 57.0, "highest_NQR_line_MHz": 12.2}, "Co1": {"Vzz_1e21_V_per_m2": 11.9, "asymmetry": 0.2, "Vzz_axis": "towards a neighbouring La", "isotope": "59Co", "quadrupole_coupling_size_MHz": 121, "highest_NQR_line_MHz": 25.9}, "Co2": {"Vzz_1e21_V_per_m2": 13.3, "asymmetry": 0.03, "Vzz_axis": "towards a neighbouring La", "isotope": "59Co", "quadrupole_coupling_size_MHz": 135, "highest_NQR_line_MHz": 28.9}, "Zn": {"Vzz_1e21_V_per_m2": 3.33, "asymmetry": 0.94, "isotope": "67Zn", "quadrupole_coupling_size_MHz": 9.83, "highest_NQR_line_MHz": 2.63}}}, "structure": {"cell": {"a": 8.154, "b": 4.966, "c": 9.6, "beta": 101.36}, "sites": [["La", "2m", 0.1721, 0, 0.4188], ["La", "2m", 0.3096, 0, 0.0975], ["La", "2n", 0.0142, 0.5, 0.8226], ["La", "2n", 0.417, 0.5, 0.6574], ["Co", "1a", 0, 0, 0], ["Co", "2n", 0.2973, 0.5, 0.3115], ["Zn", "2m", 0.2135, 0, 0.7654]], "relaxed_in": "r²SCAN", "starting_structure": "a calculated one from the Alexandria database"}, "ground_state": {"method": "r²SCAN", "program": "dft", "energy_above_hull_meV_per_atom": 117, "magnetic_order": "none"}, "notes_on_the_results": {"notes": ["By Löwdin's projections, Co1's d orbitals hold 7.96 electrons, and dxy + dx²−y² − (dxz + dyz)/2 − dz² is +0.04, with z along the axis of Vzz; Co2's d orbitals hold 7.96 electrons, and dxy + dx²−y² − (dxz + dyz)/2 − dz² is +0.09, with z along the axis of Vzz. These counts move charge from anions to cations, so they compare only between sites with like neighbours, and to about 0.03 electron. A positive imbalance makes Vzz more positive, but uneven p orbitals, which aren't counted, often outweigh it.", "At La1, La2, La3, La4 and Zn, a coarser mesh of k-points may change the gradient by up to a quarter, or by 0.04 × 10²¹ V/m² where it is small.", "Where the asymmetry is near 1, Vzz's sign and axis say little."]}, "run_times": {"this_property": ["r²SCAN single point with electric field gradients, 2 runs (13 atoms): 21 s (240 k-points) and 85 s (480 k-points) on 16 vCPUs (AMD EPYC).", "r²SCAN single point (13 atoms, 240 k-points): 24 s on 16 vCPUs (AMD EPYC).", "Together these used 35 vCPU-minutes."]}}